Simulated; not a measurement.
{"material": "amorphous Ge₂₃Se₅₈Te₁₉", "family": "infrared chalcogenide glasses", "design": {"base": "Se", "second": "Ge", "second_percent": 23, "third": "Te", "third_percent": 19, "fourth": null, "fourth_percent": 0}, "nominal_atomic_percent": {"Ge": 23.0, "Se": 58.0, "Te": 19.0}, "method": "One cell of this glass, which learned potentials quenched from the melt and DFT then relaxed. One cell's values scatter about the glass's. The melts were cooled under a load, which was chosen to bring six trial glasses near their measured densities. So fast a quench leaves more disorder than a real glass has, and the composition may really crystallise or unmix. VASP then calculated the cells in r²SCAN+rVV10 at one k-point, without spin. A cell counts as relaxed if no force is over 0.15 eV/Å. A learned potential proposes how the ions follow a strain or a field, and directions in which it slides are pinned. That can leave one cell's modulus a fifth too high. The moduli are Voigt's averages, an upper bound. Neighbours are counted within 0.4 Å of the sum of their covalent radii but not across four-membered rings, and their means are over the atoms. The mean bond length averages each kind of bond's median. The formation energy is from the elements' crystals and molecules, whose runs had their own cutoff and k-meshes, with no correction. The electrons' responses are plain r²SCAN's. The spectrum is of independent electrons on a finer mesh, with the empty bands raised by HSE06's shift. Tauc's line is fitted where α is 100,000 to 400,000 per cm. The index is at 1550 nm, from that spectrum alone. The index leaves out the defects' absorption, below the Tauc gap or under 0.25 eV in r²SCAN. A nearly gapless cell's index can be a fifth from the others'.", "check_against_measurements": {"summary": "Against measurements on chalcogenide films and glasses, this method's mean error, and its root-mean-square error in a change, were: density 3% low and 4% (32 cases, and 1 with no value); Young's modulus 14% low and 20% (32 cases); index 7% high and 11% (18 cases); dielectric constant κ 4% high and 24% (8 cases, and 2 with no value); Tauc gap 22% low and 29% (27 cases). Over amorphous materials of all sorts, they were 1% high and 2% for 50 bond lengths, and 1% high and 13% for 53 coordination numbers. Between like materials the Tauc gap did no better than predicting no change. There were too few cases to judge dielectric constant κ. No formation energy or thermal conductivity was compared.", "properties": {"density": {"bar": "met", "least_change_taken_as_resolved": "10%"}, "Young's modulus": {"bar": "missed, with an error in a change of 20%, against a bar of 13% and 44% for predicting no change", "least_change_taken_as_resolved": "22%"}, "refractive index": {"bar": "missed, with an error in a change of 11%, against a bar of 3.5% and 22% for predicting no change", "least_change_taken_as_resolved": "13%"}, "mean bond length": {"bar": "missed, with an error in a change of 2.7% among films, against a bar of 2% and 22% for predicting no change", "least_change_taken_as_resolved": "4%"}, "mean coordination number": {"bar": "missed, with an error in a change of 13% (15% among films), against a bar of 10% and 69% for predicting no change", "least_change_taken_as_resolved": "17%"}}, "failed": {"Tauc gap, between like materials": "an error in a change of 29%, against a bar of 9% and 24% for predicting no change"}}, "atoms_in_the_cell": {"Ge": 23, "Se": 58, "Te": 19}, "density_g_per_cm3": 4.581, "youngs_modulus_gpa": 13.642, "mean_coordination": 2.46, "mean_bond_length_angstrom": 2.451, "formation_energy_ev_per_atom": -0.106, "static_dielectric_constant": 11.574, "refractive_index": 2.873, "tauc_gap_ev": 1.33, "bulk_modulus_gpa": 12.394, "shear_modulus_gpa": 5.181, "electronic_dielectric_constant": 7.877, "hse06_gap_between_levels_at_gamma_ev": 1.099, "failures": [], "structure_from_the_learned_potential": {"cubic_cell_side_angstrom": 14.632, "positions_angstrom": {"Ge": [[9.826, 1.974, 7.809], [14.552, 11.733, 0.771], [13.844, 3.889, 4.079], [1.261, 4.634, 9.738], [7.244, 3.886, 6.088], [10.172, 11.978, 1.629], [8.913, 9.283, 2.369], [9.684, 0.644, 11.006], [2.034, 10.252, 6.087], [6.226, 6.338, 12.903], [7.937, 6.68, 4.704], [6.672, 9.058, 14.211], [0.211, 4.394, 12.724], [5.279, 0.757, 0.951], [5.469, 14.481, 3.849], [2.061, 13.483, 13.392], [1.337, 4.956, 6.686], [5.26, 13.077, 7.209], [11.701, 2.599, 13.261], [0.025, 9.394, 3.33], [8.681, 0.036, 14.256], [13.662, 6.046, 1.152], [12.289, 1.661, 5.205]], "Se": [[8.844, 5.602, 6.661], [3.272, 1.98, 0.466], [3.836, 11.944, 13.827], [2.349, 12.262, 4.785], [9.628, 14.432, 8.794], [1.837, 6.521, 8.404], [13.862, 5.533, 5.781], [6.46, 0.562, 13.527], [3.738, 8.74, 5.28], [0.367, 6.495, 13.909], [6.961, 8.708, 5.421], [6.07, 5.847, 10.576], [4.915, 10.888, 7.848], [5.638, 3.869, 7.87], [13.711, 13.361, 8.048], [4.639, 7.956, 13.604], [13.58, 11.465, 2.885], [11.913, 1.38, 11.274], [13.461, 13.13, 5.751], [13.702, 4.678, 10.667], [1.11, 13.778, 0.916], [6.552, 4.865, 4.013], [1.258, 2.976, 8.012], [1.955, 10.726, 8.442], [12.752, 11.999, 13.864], [13.012, 7.976, 2.349], [4.699, 13.319, 1.942], [8.169, 10.997, 8.194], [8.447, 1.847, 5.846], [3.0, 0.631, 12.12], [11.79, 7.37, 8.389], [7.198, 11.021, 12.999], [1.118, 9.791, 0.136], [11.409, 14.095, 5.046], [8.257, 13.322, 1.519], [9.383, 13.383, 12.383], [2.179, 9.636, 2.246], [13.994, 2.564, 14.019], [3.091, 4.774, 5.141], [8.257, 7.418, 13.494], [6.264, 4.334, 14.187], [11.284, 4.967, 12.999], [6.577, 9.37, 1.959], [11.817, 13.51, 0.8], [12.096, 2.465, 7.418], [10.051, 1.924, 0.272], [6.668, 13.046, 5.274], [3.748, 1.145, 4.854], [10.087, 9.932, 0.393], [14.626, 1.748, 4.733], [0.519, 4.561, 2.243], [6.541, 1.688, 2.746], [14.526, 9.279, 5.671], [9.598, 7.117, 3.065], [11.378, 5.392, 0.659], [11.582, 3.31, 3.623], [6.015, 14.541, 8.965], [9.729, 11.026, 3.8]], "Te": [[10.922, 8.731, 6.342], [2.831, 14.13, 6.552], [4.3, 1.774, 8.611], [13.981, 10.723, 8.87], [13.024, 8.852, 12.634], [7.991, 8.45, 7.869], [4.041, 4.392, 0.81], [2.692, 13.445, 10.251], [0.184, 8.427, 10.627], [0.353, 12.635, 11.639], [5.104, 11.649, 11.634], [7.863, 2.518, 11.279], [9.408, 3.909, 9.499], [10.127, 7.767, 10.268], [11.002, 10.177, 11.278], [2.599, 6.919, 3.849], [10.719, 11.182, 7.517], [5.768, 8.26, 9.684], [2.674, 4.332, 11.873]]}}, "structure_relaxed_by_dft": {"cubic_cell_side_angstrom": 14.651, "positions_angstrom": {"Ge": [[9.817, 2.08, 7.856], [0.027, 11.716, 0.623], [13.866, 3.972, 4.099], [1.269, 4.499, 9.724], [7.348, 4.025, 6.084], [10.264, 12.078, 1.661], [9.049, 9.356, 2.478], [9.652, 0.674, 11.053], [2.075, 10.22, 6.119], [6.235, 6.414, 12.936], [8.043, 6.859, 4.837], [6.713, 9.114, 14.319], [0.216, 4.215, 12.732], [5.231, 0.777, 0.931], [5.398, 14.567, 3.842], [1.876, 13.561, 13.054], [1.395, 4.957, 6.673], [5.204, 13.063, 7.195], [11.692, 2.57, 13.298], [0.208, 9.386, 3.243], [8.68, 0.038, 14.28], [13.762, 6.011, 1.113], [12.193, 1.832, 5.251]], "Se": [[8.864, 5.736, 6.794], [3.292, 2.052, 0.318], [3.784, 12.308, 13.706], [2.098, 12.337, 4.956], [9.502, 14.561, 8.813], [1.862, 6.437, 8.48], [13.955, 5.618, 5.798], [6.457, 0.572, 13.551], [3.759, 8.793, 5.094], [0.553, 6.292, 13.915], [7.068, 8.916, 5.486], [5.936, 5.946, 10.605], [4.733, 10.839, 7.55], [5.814, 3.853, 7.932], [13.326, 12.7, 7.671], [4.667, 7.982, 13.774], [13.785, 11.46, 2.778], [11.905, 1.331, 11.319], [13.293, 13.254, 5.378], [13.734, 4.513, 10.669], [1.069, 13.866, 0.635], [6.638, 5.075, 4.057], [1.237, 2.915, 7.93], [2.009, 10.315, 8.519], [12.759, 11.942, 13.854], [13.18, 8.035, 2.187], [4.674, 13.35, 1.946], [8.048, 11.184, 8.591], [8.551, 1.979, 5.809], [2.641, 0.556, 11.485], [11.663, 7.346, 8.517], [7.07, 11.131, 13.152], [1.325, 9.805, 0.031], [11.253, 14.326, 4.916], [8.315, 13.394, 1.565], [9.33, 13.4, 12.391], [2.37, 9.659, 2.157], [13.969, 2.458, 14.083], [3.169, 4.822, 5.144], [8.294, 7.487, 13.5], [6.332, 4.388, 14.21], [11.343, 4.945, 12.998], [6.701, 9.287, 2.078], [11.906, 13.552, 0.749], [12.114, 2.488, 7.523], [10.049, 1.932, 0.287], [6.663, 13.236, 5.312], [3.59, 1.157, 4.764], [10.175, 10.0, 0.466], [14.527, 1.778, 4.751], [0.558, 4.512, 2.241], [6.454, 1.765, 2.73], [14.602, 9.241, 5.586], [9.816, 7.258, 3.294], [11.451, 5.464, 0.627], [11.56, 3.574, 3.718], [5.876, 14.386, 9.099], [9.819, 11.159, 3.851]], "Te": [[11.038, 9.072, 6.69], [2.815, 14.24, 6.616], [4.433, 1.764, 8.558], [14.154, 9.79, 9.072], [13.037, 8.738, 12.924], [7.961, 8.793, 8.039], [4.186, 4.367, 0.9], [2.516, 13.026, 9.978], [0.438, 8.18, 11.113], [0.15, 12.425, 11.469], [5.032, 11.547, 11.608], [7.887, 2.581, 11.368], [9.45, 3.977, 9.605], [9.944, 7.678, 10.415], [11.204, 9.949, 11.322], [2.629, 6.906, 3.756], [10.934, 11.583, 7.869], [5.558, 8.277, 9.617], [2.683, 4.11, 11.843]]}}, "run_times": ["melt and quench on a learned NEP in LAMMPS, and an anneal on PET-MAD-S 1.6, 6 runs (100 atoms): 954 to 1,214 s each on 4 vCPUs (AMD EPYC).", "r²SCAN+rVV10 relaxation in VASP, 6 runs (100 atoms): 484 to 1,536 s each on 16 vCPUs (AMD EPYC).", "r²SCAN response to a field in VASP, 3 runs (100 atoms): 3,259 to 3,468 s each on 16 vCPUs (AMD EPYC).", "r²SCAN+rVV10 force constants in VASP, 3 runs (100 atoms): 762 to 890 s each on 16 vCPUs (AMD EPYC).", "r²SCAN+rVV10 elastic constants in VASP, 6 runs (100 atoms): 907 to 2,455 s each on 16 vCPUs (AMD EPYC, Intel Xeon).", "HSE06 levels in VASP, 4 runs (100 atoms): 182 to 514 s each on 16 vCPUs (AMD EPYC).", "r²SCAN optical spectrum in VASP, 4 runs (100 atoms): 595 to 842 s each on 16 vCPUs (AMD EPYC).", "r²SCAN response to a field in VASP, with no result: 13,614 s on 16 vCPUs (AMD EPYC)."]}